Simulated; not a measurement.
{"formula": "Fe5Co2", "space_group": "I4/mmm", "property": "optical response and colour of a metal", "method": {"name": "r²SCAN", "program": "dft", "known_error": "In our tests on 21 metals, its reflectance near 633 nm missed the measured one by 4 percentage points in the median, but by 19 to 28 in copper, TiN and AuAl₂, and in an earlier test by 38 in VN."}, "notes": ["The spectrum is that of independent particles, without local fields or spin–orbit coupling. The free electrons' damping isn't calculated, but taken as 0.1 eV. The transitions between bands are smeared by 0.1 eV, and their lifetimes, which would smooth peaks and dips, are left out.", "A reflectance is a flat surface's at normal incidence, and the colour is that of its mirror reflection in daylight. They and ε are means over polarisations. The film is free-standing and has that mean ε, and the sunlight is AM1.5G. The sphere is far smaller than the wavelength, and a value for a range is a mean over photon energy. The dip is the lowest clear local minimum from 390 to 750 nm, and its place is only rough.", "These are the figures of the magnetic order that is given, and can change much with that order. The plasma energy and colour can be far off if the moments are false.", "The lowest plasmon is taken as the first energy at which ε₁ rises through zero with an ε₂ under 2, or under 5 if that zero is sharp. The strongest peak of energy loss can lie far higher.", "The remaining notes are on the crystal's structure and ground state.", "r²SCAN puts the magnetic metals Cr, Fe and Co too low in energy beside many of their compounds, so one that has been made can seem unstable, most of all where that element is among its competing phases.", "r²SCAN can give a metal moments that are too large, or that the real one lacks, and can choose the wrong order."], "values": {"unscreened_plasma_energy_of_free_electrons_eV": 6.24, "least_unscreened_plasma_energy_over_polarisations_eV": 6.14, "polarisation_of_plasmon_and_onset": "none, as they are those of the mean ε", "lowest_plasmon_eV": 7.04, "interband_onset_eV": null, "reflectance_percent": {"450 nm": 51, "550 nm": 52, "633 nm": 57, "650 nm": 58}, "permittivity_at_633_nm": {"ε1": -4.2, "ε2": 19}, "dip_in_reflectance": {"wavelength_nm": 440, "reflectance_percent": 51}, "interband_ε2": {"0.5 eV": 53, "0.75 eV": 34, "1 eV": 29, "1.25 eV": 22, "1.5 eV": 20, "2 eV": 18, "3 eV": 17, "5 eV": 5.4}, "plasmonic_quality_−ε1/ε2_at_633_nm": 0.22, "colour_CIELAB": {"L*": 78, "a*": 2, "b*": 2, "C*": 3}, "sunlight_absorbed_by_an_opaque_piece_percent": 37, "daylight_through_a_10_nm_film_percent": 25, "width_of_hyperbolic_range_eV": 0.0, "absorption_of_a_small_sphere_in_water_um2_per_um3": {"400 to 700 nm": 15, "700 to 1350 nm": 5.4}, "mean_interband_ε2_from_800_to_2500_nm": 29}, "structure": {"cell": {"a": 2.835, "c": 20.036}, "sites": [["Fe", "2a", 0, 0, 0], ["Fe", "4e", 0, 0, 0.1454], ["Fe", "4e", 0, 0, 0.4283], ["Co", "4e", 0, 0, 0.2848]], "relaxed_in": "r²SCAN", "starting_structure": "a calculated one from the Alexandria database"}, "ground_state": {"method": "r²SCAN", "program": "dft", "energy_above_hull_meV_per_atom": 59, "magnetic_order": "ferromagnetic"}, "notes_on_the_results": {"notes": ["The free electrons' plasma energy is 6.24 eV (6.3 across c and 6.1 along c). With the transitions between bands, the lowest plasmon lies at 7.04 eV, where the mean ε₁ rises through zero and ε₂, with the free electrons' part, is 2.5. With such a loss a zero counts only if its width is under a fifth of its energy, and this one's width is 1.25 eV. By axis, the lowest plasmons are: 7.06 eV across c and none under 8 eV (a zero at 2.14 eV is too damped) along c.", "Up to 8 eV, the mean ε₂ of the transitions between bands has a local peak of 5.9 at 7.7 eV. It is already over 1 at 0.3 eV, the lowest energy that is looked at, so no onset is given. A clear window, in which it stays under 1 just above the plasmon, is looked for only where the plasmon lies under 5 eV.", "At 633 nm, depending on the polarisation, it reflects 59% across c and 54% along c, a contrast of 5 points.", "The absorption of a small sphere of it in water has no strong, clear peak between 0.5 and 5 eV, but rises to 87 μm² per μm³ by 5 eV. The sphere's plasmon needs ε₁ near −3.5 and a small ε₂.", "From 2.58 eV to 3.04 eV, ε₁ is negative for one polarisation and positive for another, and that is the widest of several such stretches. But to count as hyperbolic it has to be larger in size than ε₂ in both, and no such range is 0.05 eV wide. Within that stretch it comes nearest at 2.95 eV, where ε is −1.5 + 17i across c and 1.6 + 19i along c.", "The remaining notes are on the crystal's structure and ground state.", "The crystal lies 59 meV per atom above another structure of this formula, one from Alexandria in space group R-3m."]}, "run_times": {"this_property": ["r²SCAN single point with independent-particle optics (7 atoms, 1,152 k-points, 130 bands, k·p interpolation between the k-points, spin-polarised): 4.6 min on 4 vCPUs (Intel Xeon)."]}}